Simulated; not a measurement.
{"formula": "CaAu2P", "space_group": "Cm", "property": "relaxed structure and formation energy", "method": {"name": "r²SCAN", "program": "our DFT code", "known_error": "On compounds other than oxides and halides in our tests, it missed measured formation enthalpies by 0.06 eV per atom and volumes by 1.6% on average. Its competing phases and elements may have used any of our builds. Put on one zero, their energies agreed within 0.13 meV per atom in nine of ten, but about one magnetic run in fifty ended in another state."}, "notes": ["A learned potential took the relaxation's first steps, and DFT finished it. No distortion of lower symmetry was looked for, except any that an order of spins or orbitals brings, so the crystal may be unstable against one.", "The values with spin–orbit coupling rest on a further run, with no atom moved. All the others leave it out. In our tests on six compounds, our DFT code and VASP differed by 0.01 eV per atom on average in the coupling's effect on the formation energy.", "The hull is built from a list of measured and predicted phases of these elements, in the same method. Most of those were relaxed by a learned potential and then loosely by DFT, which in a few left the potential's cell as it was.", "In our tests the cohesive energies of 22 transition metals missed by 0.4 eV per atom on average, and a compound carries its elements' errors in proportion.", "The states at the Fermi level are averaged over about 0.1 eV.", "A label such as Au1 counts that element's sites, in the structure's order.", "The formation energy is relative to fcc Ca, fcc Au and black P (measured enthalpies usually start from red P or else from white P, which lies higher).", "Our list of phases has no other structure of this formula, so none was compared."], "values": {"formation_energy_eV_per_atom": -0.677, "energy_above_hull_meV_per_atom": 83, "cohesive_energy_eV_per_atom": 3.76, "band_gap_eV": 0.0, "states_at_fermi_level_per_eV_per_atom": 0.43, "unenhanced_sommerfeld_coefficient_mJ_per_K2_per_mol_of_atoms": 1.02, "density_g_per_cm3": 8.88, "volume_Å3_per_atom": 21.74, "magnetic_order": "none", "formation_energy_with_spin_orbit_eV_per_atom": -0.694, "band_gap_with_spin_orbit_eV": 0.0, "states_at_fermi_level_with_spin_orbit_per_eV_per_atom": 0.41, "dimensions_of_bonding": 3, "is_polar": true, "nearest_neighbours_Å": {"Au–P": 2.36, "Ca–P": 3.08}, "neighbours": {"Ca": "4 P (1 at 3.08, 2 at 3.18 and 1 at 3.28 Å) and 10 Au at 3.27 to 3.43 Å", "Au1": "2 P at 2.37 Å (132° apart) and 1 Au at 2.74 Å", "Au2": "2 P at 2.36 and 2.37 Å (132° apart) and 1 Au at 2.74 Å", "P": "4 Au (1 at 2.36 and 3 at 2.37 Å) and 4 Ca (1 at 3.08, 2 at 3.18 and 1 at 3.28 Å) [distorted PAu₄Ca₄ triangular dodecahedron]"}, "lowest_mixture_of_other_formulas": [{"formula": "CaAuP", "space_group": "P6_3/mmc", "share_of_atoms": 0.75, "formation_energy_eV_per_atom": -1.014, "structure_is_from": "the Materials Project"}, {"formula": "Au", "share_of_atoms": 0.25}], "energy_above_that_mixture_meV_per_atom": 83}, "structure": {"cell": {"a": 10.058, "b": 4.32, "c": 4.322, "beta": 112.16}, "sites": [["Ca", "2a", 0, 0, 0], ["Au", "2a", 0.3526, 0, 0.3669], ["Au", "2a", 0.6464, 0, 0.6579], ["P", "2a", 0.7501, 0, 0.247]], "relaxed_in": "r²SCAN", "before_relaxation": {"source": "a calculated one from the Alexandria database", "space_group": "Cm", "cell": {"a": 10.121, "b": 4.353, "c": 4.358, "beta": 111.67}, "sites": [["Ca", "2a", 0, 0, 0], ["Au", "2a", 0.352, 0, 0.3702], ["Au", "2a", 0.6456, 0, 0.6566], ["P", "2a", 0.7496, 0, 0.2439]]}}, "notes_on_the_results": {"notes": ["Through its 4 P, Ca shares corners with 12 Ca (Ca–P–Ca 86 to 123°). That count leaves out Au.", "No lower state came from starting with parallel spins."]}, "run_times": {"relaxation_and_ground_state": ["The learned potential PET-MAD, first guess at the structure, which DFT may not use (4 atoms): 12 s on 4 vCPUs (AMD EPYC).", "Our DFT code, r²SCAN single point, 4 runs (4 atoms): from 12 s (384 k-points, light settings) to 20 s (384 k-points, spin-polarised, light settings) on 4 vCPUs, summing to 63 s.", "Our DFT code, r²SCAN relaxation (4 atoms, 432 k-points, 6 steps): 25 s on 4 vCPUs (Intel Xeon).", "Our DFT code, r²SCAN relaxation (4 atoms, 2,592 k-points, 6 steps): 29 s on 16 vCPUs (AMD EPYC).", "Our DFT code, r²SCAN single point with band energies (4 atoms, 540 k-points, bands at 684 k-points): 13 s on 16 vCPUs (AMD EPYC).", "Our DFT code, r²SCAN single point with density of states (4 atoms, 1,620 k-points): 13 s on 16 vCPUs (AMD EPYC).", "Our DFT code, r²SCAN+SOC single point with density of states (4 atoms, 1,620 k-points): 27 s on 16 vCPUs (AMD EPYC).", "Together these used 29 vCPU-minutes."]}}